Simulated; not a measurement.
{"formula": "CuZnP2O7", "space_group": "P-1", "property": "magnetic ordering temperature, exchange couplings and magnons", "method": {"name": "r²SCAN+U (U = 3 eV on Cu) fit to collinear orders' energies, with a classical Monte Carlo", "program": "The DFT code and UppASD 6.0.2", "known_error": "Our tests had too few crystals with such spins to give its error."}, "notes": ["The couplings are from the energies of collinear orders, with the relaxed crystal held. 23 runs were made, in cells of up to 44 atoms. The k-meshes have 24 to 48 points.", "The magnons are from linear spin-wave theory without anisotropy.", "Without a U, this fit gave KCuF₃ five times its measured temperature, so with spins on Cu its temperatures may be far too high.", "The Curie–Weiss temperature is much rougher than an ordering temperature, and can have the wrong sign where couplings compete.", "A coupling's neighbours are the number of such pairs that an atom of its first site has, on average.", "With the same couplings, quantum spins S would have mean-field and Curie–Weiss temperatures (S + 1)/S times as large as these classical ones.", "With a U the couplings and magnons may still be too strong. Classical spins order too low, which can hide that in the temperature.", "The remaining notes are on the crystal's structure and ground state.", "In our tests on ten oxides and oxychlorides of divalent Cu, the gap in r²SCAN with a U missed measured ones by 0.4 eV on average, and was from 1.0 too narrow to 0.4 too wide.", "r²SCAN+U can choose the wrong magnetic order, or give one to a crystal that really has none."], "caution": "Some of these results are doubtful; see the notes after them.", "structure": {"cell": {"a": 5.374, "b": 6.318, "c": 7.446, "alpha": 98.54, "beta": 88.33, "gamma": 108.12}, "sites": [["Cu", "2i", 0.2246, 0.1593, 0.3199], ["Zn", "2i", 0.1749, 0.6574, 0.8531], ["P", "2i", 0.2724, 0.197, 0.8812], ["P", "2i", 0.3184, 0.6895, 0.4094], ["O", "2i", 0.1028, 0.9518, 0.8225], ["O", "2i", 0.1041, 0.3507, 0.9265], ["O", "2i", 0.1447, 0.4519, 0.3334], ["O", "2i", 0.1949, 0.8686, 0.392], ["O", "2i", 0.4128, 0.6967, 0.6036], ["O", "2i", 0.417, 0.2723, 0.7013], ["O", "2i", 0.4635, 0.2146, 0.0307]], "relaxed_in": "r²SCAN+U (U = 3 eV on Cu)", "starting_structure": "a calculated one from the Materials Project"}, "values": {"neel_temperature_K": null, "mean_field_temperature_K": 23, "curie_weiss_temperature_K": -23, "model_keeps_the_order": true, "magnon_bandwidth_meV": 12, "fastest_magnon_speed_km_per_s": 8.5, "slowest_magnon_speed_km_per_s": 0.07, "mean_spins_with_what_they_induce_μB": {"Cu": 1.0}, "chief_couplings": [{"pair": "Cu–Cu", "distance_Å": 3.91, "neighbours": 1, "spins": "opposed", "J_meV": -0.01}, {"pair": "Cu–Cu", "distance_Å": 4.86, "neighbours": 1, "spins": "parallel", "J_meV": 0.0}, {"pair": "Cu–Cu", "distance_Å": 5.08, "neighbours": 1, "spins": "opposed", "J_meV": -2.68}, {"pair": "Cu–Cu", "distance_Å": 5.23, "neighbours": 1, "spins": "parallel", "J_meV": 0.03}, {"pair": "Cu–Cu", "distance_Å": 5.37, "neighbours": 2, "spins": "parallel", "J_meV": -0.01}, {"pair": "Cu–Cu", "distance_Å": 5.85, "neighbours": 1, "spins": "parallel", "J_meV": 0.01}, {"pair": "Cu–Cu", "distance_Å": 5.96, "neighbours": 1, "spins": "parallel", "J_meV": -0.01}, {"pair": "Cu–Cu", "distance_Å": 6.32, "neighbours": 2, "spins": "opposed", "J_meV": -1.64}, {"pair": "Cu–Cu", "distance_Å": 6.88, "neighbours": 1, "spins": "opposed", "J_meV": 0.0}, {"pair": "Cu–Cu", "distance_Å": 6.91, "neighbours": 2, "spins": "opposed", "J_meV": -0.01}, {"pair": "Cu–Cu", "distance_Å": 7.45, "neighbours": 2, "spins": "opposed", "J_meV": 0.0}, {"pair": "Cu–Cu", "distance_Å": 7.76, "neighbours": 1, "spins": "opposed", "J_meV": 0.0}]}, "ground_state": {"method": "r²SCAN+U", "program": "dft", "energy_above_hull_meV_per_atom": 0, "magnetic_order": "antiferromagnetic"}, "notes_on_the_results": {"notes": ["They are fitted to E = −Σ J e·e over pairs of unit vectors, so a positive J favours parallel spins. There are 12 couplings, out to 7.8 Å, which take in those of longer bonds. The fit misses the energies by 0.00 meV per spin, where those energies span 6.0 meV per spin.", "All of one atom's couplings add up to: Cu +6.01 meV. In such a sum each counts as positive where it favours this order. In the model, parallel spins lie 6.0 meV per spin above this order, with the structure held.", "In the model this order is stable against every small turn, so no spiral, canting or other order lies lower.", "In a classical Monte Carlo (UppASD) it orders at 3.6 K, against 23 K in mean field. Its couplings of over a twentieth of the strongest join the spins only into chains. The Monte Carlo's figure then rests on what little holds the order together, and on the shape of the sample that was simulated, so it isn't given as a value. Whether and where the real crystal orders would also depend on quantum fluctuations and on the anisotropy, which is left out.", "The remaining notes are on the crystal's structure and ground state.", "The crystal's relaxation moved far from the starting structure."]}, "run_times": {"this_property": ["r²SCAN+U single point, 23 runs (spin-polarised): from 12 s (44 atoms, 24 k-points) to 41 s (44 atoms, 36 k-points) on 16 vCPUs, summing to 8.8 min.", "UppASD, classical Heisenberg Monte Carlo temperature scan with the model's ground state and spin waves (4 spins and 32 couplings per cell, supercells of some thousands of spins): 31 s on 16 vCPUs (AMD EPYC).", "Together these used 2.5 vCPU-hours."]}}